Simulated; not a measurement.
{"formula": "TaRuSi", "space_group": "P-62m", "property": "Mössbauer parameters", "of": {"nucleus": "99Ru"}, "method": {"name": "r²SCAN", "program": "dft", "known_error": "In our tests its isomer shifts missed 11 measured ones by 0.06 mm/s on average, of a range of 1.9."}, "notes": ["The parameters are for atoms at rest. Velocities are for the γ ray of 89.4 keV. The coupling is eQVzz, for the excited level's tabulated quadrupole moment Q of +231 mb (Stone, IAEA, INDC(NDS)-0833, 2021).", "The isomer shift is against Ru metal, from the density at the nucleus by a straight line that is fitted to the measured shifts of 11 sites. Four of those are complex ions, which we calculated in salts of our own choice. We haven't compared this nucleus's calculated couplings with measured ones.", "Spin–orbit coupling is left out, which can move the gradients at and beside Ta. In our tests it moved some heavy elements' by next to nothing, and Bi's in Bi₂Se₃ by over half."], "caution": "The crystal's structure or ground state is in some doubt; see the notes after the results.", "values": {"sites": {"Ru": {"isomer_shift_mm_per_s": -0.18, "quadrupole_coupling_mm_per_s": -0.22, "Vzz_1e21_V_per_m2": -2.81, "asymmetry": 0.29, "Vzz_axis": "along c"}}}, "structure": {"cell": {"a": 6.332, "c": 3.777}, "sites": [["Ta", "3f", 0.4231, 0, 0], ["Ru", "3g", 0.7516, 0, 0.5], ["Si", "1a", 0, 0, 0], ["Si", "2d", "1/3", "2/3", 0.5]], "relaxed_in": "r²SCAN", "starting_structure": "a calculated one from the Alexandria database"}, "ground_state": {"method": "r²SCAN", "program": "dft", "energy_above_hull_meV_per_atom": 31, "magnetic_order": "none"}, "notes_on_the_results": {"notes": ["By Löwdin's projections, Ru's d orbitals hold 7.41 electrons, and dxy + dx²−y² − (dxz + dyz)/2 − dz² is −0.21, with z along the axis of Vzz. These counts move charge from anions to cations, so they compare only between sites with like neighbours, and to about 0.03 electron. A positive imbalance makes Vzz more positive, but uneven p orbitals, which aren't counted, often outweigh it.", "The remaining notes are on the crystal's structure and ground state.", "The crystal lies 31 meV per atom above another structure of this formula, one built by analogy with a form of TaFeSi, in space group Pnma."]}, "run_times": {"this_property": ["r²SCAN single point with electric field gradients (9 atoms, 3,718 k-points): 19 s on 16 vCPUs (Intel Xeon).", "r²SCAN single point with electric field gradients (9 atoms, 1,700 k-points): 44 s on 4 vCPUs (Intel Xeon).", "r²SCAN single point (9 atoms, 832 k-points): 37 s on 4 vCPUs (Intel Xeon).", "Together these used 10 vCPU-minutes."]}}